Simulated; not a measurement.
{"formula": "NbW5", "space_group": "Cmmm", "property": "optical response and colour of a metal", "method": {"name": "r²SCAN", "program": "dft", "known_error": "In our tests on 21 metals, its reflectance near 633 nm missed the measured one by 4 percentage points in the median, but by 19 to 28 in copper, TiN and AuAl₂, and in an earlier test by 38 in VN."}, "notes": ["The spectrum is that of independent particles, without local fields or spin–orbit coupling. The free electrons' damping isn't calculated, but taken as 0.1 eV. The transitions between bands are smeared by 0.1 eV, and their lifetimes, which would smooth peaks and dips, are left out.", "A reflectance is a flat surface's at normal incidence, and the colour is that of its mirror reflection in daylight. They and ε are means over polarisations. The film is free-standing and has that mean ε, and the sunlight is AM1.5G. The sphere is far smaller than the wavelength, and a value for a range is a mean over photon energy.", "The lowest plasmon is taken as the first energy at which ε₁ rises through zero with an ε₂ under 2, or under 5 if that zero is sharp. The strongest peak of energy loss can lie far higher. Over 8 eV ε₁ often grazes zero, so the plasmon can be many eV wide, and another zero could have counted. Its energy hasn't been tested against measurement."], "caution": "The crystal's structure or ground state is in some doubt; see the notes after the results.", "structure": {"cell": {"a": 4.51, "b": 13.528, "c": 3.183}, "sites": [["Nb", "2a", 0, 0, 0], ["W", "2c", 0.5, 0, 0.5], ["W", "4i", 0, 0.3327, 0], ["W", "4j", 0, 0.1688, 0.5]], "relaxed_in": "r²SCAN", "starting_structure": "a calculated one from the Open Quantum Materials Database"}, "values": {"unscreened_plasma_energy_of_free_electrons_eV": 6.98, "least_unscreened_plasma_energy_over_polarisations_eV": 6.76, "polarisation_of_plasmon_and_onset": "none, as they are those of the mean ε", "lowest_plasmon_eV": 15.5, "interband_onset_eV": null, "reflectance_percent": {"450 nm": 52, "550 nm": 55, "633 nm": 59, "650 nm": 60}, "permittivity_at_633_nm": {"ε1": -2.5, "ε2": 25}, "interband_ε2": {"0.5 eV": 25, "0.75 eV": 24, "1 eV": 32, "1.25 eV": 33, "1.5 eV": 30, "2 eV": 24, "3 eV": 20, "5 eV": 21}, "plasmonic_quality_−ε1/ε2_at_633_nm": 0.1, "colour_CIELAB": {"L*": 79, "a*": 2, "b*": 3, "C*": 3}, "sunlight_absorbed_by_an_opaque_piece_percent": 37, "daylight_through_a_10_nm_film_percent": 19, "width_of_hyperbolic_range_eV": 0.0, "absorption_of_a_small_sphere_in_water_um2_per_um3": {"400 to 700 nm": 11, "700 to 1350 nm": 4.3}, "mean_interband_ε2_from_800_to_2500_nm": 29}, "ground_state": {"method": "r²SCAN", "program": "dft", "energy_above_hull_meV_per_atom": 9, "magnetic_order": "none"}, "notes_on_the_results": {"notes": ["The free electrons' plasma energy is 6.98 eV (7.1 along a, 6.8 along b and 7.1 along c). The mean ε₁ first rises through zero at 2.15 eV, but with an ε₂ of 22 that is too damped to count as a plasmon. The lowest zero that is sharp, or has little loss, is the plasmon at 15.50 eV.", "Up to 8 eV, the mean ε₂ of the transitions between bands has local peaks of 33 at 1.2 eV and 26 at 5.4 eV. It is already over 1 at 0.3 eV, the lowest energy that is looked at, so no onset is given. A clear window, in which it stays under 1 just above the plasmon, is looked for only where the plasmon lies under 5 eV.", "The absorption of a small sphere of it in water has no strong, clear peak between 0.5 and 5 eV. The sphere's plasmon needs ε₁ near −3.5 and a small ε₂.", "From 2.11 eV to 2.19 eV, ε₁ is negative for one polarisation and positive for another. But to count as hyperbolic it has to be larger in size than ε₂ in both, and no such range is 0.05 eV wide. Within that stretch it comes nearest at 2.16 eV, where ε is 0.47 + 22i along a, 0.69 + 22i along b and −0.60 + 22i along c.", "The remaining notes are on the crystal's structure and ground state.", "The crystal lies 9 meV per atom above another structure of this formula, one from Alexandria in space group Cmmm too but with its atoms arranged differently."]}, "run_times": {"this_property": ["r²SCAN single point with independent-particle optics (6 atoms, 640 k-points, 160-point k-mesh for the optics, 104 bands, k·p interpolation between the k-points): 77 s on 4 vCPUs (AMD EPYC)."]}}